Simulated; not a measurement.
{"formula": "NH4CdCl3", "space_group": "Pnma", "property": "effective masses", "method": {"name": "r²SCAN+rVV10 without spin–orbit coupling or phonons, as the bare bands' conductivity masses, averaged over each edge's carriers at 300 K", "program": "The DFT code and BoltzTraP2 26.3.1", "known_error": "We have no test on bands as narrow as its holes', whose masses depend strongly on the functional, and whose real carriers often hop as small polarons, while in our tests the electrons' masses of 12 semiconductors were 8% off HSE06's."}, "notes": ["A carrier's mass is the harmonic mean over directions.", "The distance to the next band is the least at one k-point, among the states within 0.1 eV of the edge.", "Spin–orbit coupling splits a degenerate valence top, and can make the holes' density-of-states mass lighter.", "Coordinates of k are in the reciprocal axes of the conventional cell.", "The remaining notes are on the crystal's structure and ground state.", "The gap in r²SCAN+rVV10 is typically 20 to 30% too narrow, by our tests."], "structure": {"cell": {"a": 9.013, "b": 3.988, "c": 14.549}, "sites": [["N", "4c", 0.059, 0.25, 0.1762], ["H", "4c", 0.0282, 0.25, 0.1084], ["H", "4c", 0.4653, 0.25, 0.2841], ["H", "8d", 0.1227, 0.0445, 0.1923], ["Cd", "4c", 0.3347, 0.25, 0.9421], ["Cl", "4c", 0.2209, 0.25, 0.7826], ["Cl", "4c", 0.3309, 0.25, 0.5034], ["Cl", "4c", 0.4752, 0.25, 0.102]], "relaxed_in": "r²SCAN+rVV10", "starting_structure": "a calculated one from the Materials Project"}, "values": {"electron_mass_mₑ": 0.43, "electron_masses_by_direction_mₑ": {"along b": 0.37, "along c": 0.45, "along a": 0.46}, "electron_density_of_states_mass_mₑ": 0.42, "effective_density_of_conduction_states_at_300_K_per_cm3": 6.8e+18, "conduction_bottom_at": "Γ", "distance_to_the_next_conduction_band_eV": 0.54, "hole_mass_mₑ": 4.2, "hole_masses_by_direction_mₑ": {"along a": 3.0, "along b": 4.2, "along c": 6.6}, "hole_density_of_states_mass_mₑ": 11, "effective_density_of_valence_states_at_300_K_per_cm3": 9.4e+20, "valence_top_at": "near k = (0, 0.17, 0.5)", "distance_to_the_next_valence_band_eV": 0.0}, "ground_state": {"method": "r²SCAN+rVV10", "program": "dft", "energy_above_hull_meV_per_atom": 0, "magnetic_order": "none"}, "notes_on_the_results": {"notes": ["Two bands meet at the valence top."]}, "run_times": {"this_property": ["r²SCAN+rVV10 single point with band energies, 6 runs (36 atoms, 20 k-points): from 16 s (bands at 32 k-points) to 45 s (bands at 320 k-points) on 16 vCPUs (AMD EPYC), summing to 3.2 min.", "r²SCAN+rVV10 single point with band energies (36 atoms, 20 k-points, bands at 1 k-point): 13 s on 4 vCPUs (AMD EPYC).", "BoltzTraP2, band interpolation and Boltzmann transport (36 atoms, 17 bands, 590 irreducible k-points): 12 s on 4 vCPUs (AMD EPYC).", "Together these used 53 vCPU-minutes."]}}